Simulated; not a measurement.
{"formula": "Yb2CuGe6", "space_group": "Amm2", "property": "Bader charges", "method": {"name": "r²SCAN, with Bader's analysis of the density", "program": "our DFT code", "known_error": "In our tests on over 100 crystals, our DFT code's and VASP's mean charges of an element differed by 0.01 e in the median, and by about 0.3 e at most, in perchlorates, where our DFT code's match a calculation with all the electrons."}, "notes": ["Sites are numbered by element in the order of the structure's list, and are given only where an element's atoms differ by 0.05 e or more.", "A Bader charge is not an oxidation state: in a salt it's usually smaller, and in an alloy it also counts how the atoms share the space.", "Our own script averages the atoms' charges, and gives any maximum of the density on a bond between two like atoms of a non-metal or metalloid to those atoms.", "Electrons between the atoms, as in an electride, count as an atom's unless the density has a maximum there.", "The values leave out spin–orbit coupling.", "The remaining notes are on the crystal's structure and ground state.", "A real form can lie above another if it is made at high pressure or temperature. DFT can also misrank two forms, as r²SCAN puts rutile above anatase, and hcp Co above bcc.", "r²SCAN binds trivalent Yb too weakly, by about 0.6 eV for each Yb atom beyond its usual error, and divalent YbCl₂ by 0.4, in our tests against measurement. It also puts Yb's filled 4f levels too high, which narrows the gap of a compound of divalent Yb or closes it."], "caution": "The crystal's structure or ground state is in some doubt; see the notes after the results.", "structure": {"cell": {"a": 4.074, "b": 3.983, "c": 21.533}, "sites": [["Yb", "2a", 0, 0, 0], ["Yb", "2a", 0, 0, 0.3354], ["Cu", "2b", 0.5, 0, 0.5562], ["Ge", "2a", 0, 0, 0.6164], ["Ge", "2a", 0, 0, 0.7312], ["Ge", "2b", 0.5, 0, 0.1176], ["Ge", "2b", 0.5, 0, 0.2328], ["Ge", "2b", 0.5, 0, 0.4477], ["Ge", "2b", 0.5, 0, 0.8781]], "relaxed_in": "r²SCAN", "starting_structure": "a calculated one from the Materials Project"}, "values": {"mean_charges_e": {"Yb": 1.41, "Cu": -0.36, "Ge": -0.41}, "charges_of_unlike_sites_e": {"Ge1": -0.18, "Ge2": -0.22, "Ge3": -0.15, "Ge4": -0.24, "Ge5": -0.88, "Ge6": -0.79}, "mean_basin_volumes_Å3": {"Yb": 15.9, "Cu": 14.4, "Ge": 21.4}}, "ground_state": {"method": "r²SCAN", "program": "our DFT code", "energy_above_hull_meV_per_atom": 68, "magnetic_order": "none"}, "notes_on_the_results": {"notes": ["The remaining notes are on the crystal's structure and ground state.", "Another structure of this formula, one from the Materials Project in space group C2/m, lies 63 meV per atom below the crystal.", "Spin–orbit coupling takes the ground state's density of states at the Fermi level from 0.58 to 1.25 per eV per atom. So large a change may come from a sharp peak, and is then unreliable."]}, "run_times": {"this_property": ["Our DFT code, r²SCAN single point with Bader charges (9 atoms, 560 k-points): 2.2 min on 4 vCPUs (AMD EPYC)."]}}